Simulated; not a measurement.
{"formula": "Ba2ErRuO6", "space_group": "Fm-3m", "property": "electronic permittivity and Born charges", "method": {"name": "HSE06 perturbation theory, with the ions held, on the structure from r²SCAN, in its magnetic order and averaged over that order's domains", "program": "our DFT code", "known_error": "In our tests of HSE06 on 15 magnetic insulators, beside four in which it gave no value or didn't finish, the electronic permittivity was typically 6% from the measured one, and no crystal's mean error was much over 10%, except in two compounds of Eu, whose values were 20 and 51% too high, but no tested crystal had 4f in the core or had a moment on a 4d or 5d metal."}, "notes": ["The indices and the reflectance, at normal incidence, hold well below the gap and above the vibrations, and the polarisability is by Clausius and Mossotti's relation.", "Tensors have x along a and y in the plane of a and b, and a Born tensor is that of the atom at its site's listed position, with a row for each direction of the field.", "The structure's stability wasn't tested in HSE06.", "The remaining notes are on the crystal's structure and ground state.", "Er is calculated as trivalent, with its 4f electrons held in the core, so their moment and levels are left out. Its PAW file is pslibrary's, regenerated with an added f projector that was set by agreement with VASP.", "r²SCAN can choose the wrong magnetic order, or give one to a crystal that really has none."], "caution": "Some of these results are doubtful; see the notes after them.", "structure": {"cell": {"a": 8.313}, "sites": [["Ba", "8c", 0.25, 0.25, 0.25], ["Er", "4a", 0, 0, 0], ["Ru", "4b", 0.5, 0.5, 0.5], ["O", "24e", 0.2645, 0, 0]], "relaxed_in": "r²SCAN", "starting_structure": "a calculated one from the Materials Project"}, "values": {"electronic_permittivity": 5.03, "refractive_index": 2.24, "principal_refractive_indices": [2.242, 2.242, 2.242], "birefringence": 0.0, "reflectance_below_the_gap": 0.147, "electronic_polarisability_Å3_per_formula_unit": 19.6, "electronic_permittivity_tensor": [[5.03, 0, 0], [0, 5.03, 0], [0, 0, 5.03]], "born_charges_e": [{"site": "Ba", "mean": 2.75}, {"site": "Er", "mean": 5.42}, {"site": "Ru", "mean": 6.02}, {"site": "O", "mean": -2.82, "tensor": [[-4.83, 0, 0], [0, -1.82, 0], [0, 0, -1.82]]}]}, "ground_state": {"method": "r²SCAN", "program": "our DFT code", "energy_above_hull_meV_per_atom": 0, "magnetic_order_without_4f_moments": "antiferromagnetic"}, "notes_on_the_results": {"notes": ["Where the gap without exact exchange is narrow or closed, as it is here, HSE06's electronic permittivity can be far off.", "The remaining notes are on the crystal's structure and ground state.", "Without a U, the gap in r²SCAN of a compound with moments on an open d shell can be several times too narrow.", "The ground state leaves out spin–orbit coupling, which is strong on Ru, and can change or remove the moments, and with them the order and any gap."]}, "run_times": {"this_property": ["Our DFT code, HSE06 single point (20 atoms, 36 k-points, spin-polarised): 3.1 min on 16 vCPUs (AMD EPYC).", "Our DFT code, HSE06 DFPT permittivity and Born charges with their ground state (20 atoms, 36 k-points, 144-point k-mesh for the field's response in a reduced basis, 2×2×2 k-mesh for the exact exchange in that response, spin-polarised): 71 min on 32 vCPUs (AMD EPYC).", "Together these used 38 vCPU-hours."]}}